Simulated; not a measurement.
{"formula": "Nb4MoRh", "space_group": "P2/m", "property": "Bader charges", "method": {"name": "r²SCAN, with Bader's analysis of the density", "program": "our DFT code", "known_error": "In our tests on over 100 crystals, our DFT code's and VASP's mean charges of an element differed by 0.01 e in the median, and by about 0.3 e at most, in perchlorates, where our DFT code's match a calculation with all the electrons."}, "notes": ["Sites are numbered by element in the order of the structure's list, and are given only where an element's atoms differ by 0.05 e or more.", "A Bader charge is not an oxidation state: in a salt it's usually smaller, and in an alloy it also counts how the atoms share the space.", "Our own script averages the atoms' charges, and gives any maximum of the density on a bond between two like atoms of a non-metal or metalloid to those atoms.", "Electrons between the atoms, as in an electride, count as an atom's unless the density has a maximum there."], "values": {"mean_charges_e": {"Nb": 0.48, "Mo": -0.63, "Rh": -1.3}, "charges_of_unlike_sites_e": {"Nb1": 0.12, "Nb2": 0.1, "Nb3": 0.48, "Nb4": 0.6, "Nb5": 0.74}, "mean_basin_volumes_Å3": {"Nb": 15.7, "Mo": 18.2, "Rh": 19.9}}, "structure": {"cell": {"a": 7.217, "b": 3.244, "c": 9.072, "beta": 108.16}, "sites": [["Nb", "1a", 0, 0, 0], ["Nb", "1c", 0, 0, 0.5], ["Nb", "2n", 0.0044, 0.5, 0.2496], ["Nb", "2n", 0.3371, 0.5, 0.5814], ["Nb", "2n", 0.3372, 0.5, 0.0877], ["Mo", "2m", 0.3391, 0, 0.3311], ["Rh", "2m", 0.3338, 0, 0.8359]], "relaxed_in": "r²SCAN", "starting_structure": "a calculated one from the Alexandria database"}, "ground_state": {"method": "r²SCAN", "program": "our DFT code", "energy_above_hull_meV_per_atom": 38, "magnetic_order": "none"}, "run_times": {"this_property": ["Our DFT code, r²SCAN single point with Bader charges (12 atoms, 440 k-points): 19 s on 16 vCPUs (AMD EPYC)."]}}